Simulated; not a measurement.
{"formula": "MgGe2", "space_group": "R-3m", "property": "relaxed structure and formation energy", "method": {"name": "r²SCAN", "program": "dft", "known_error": "On alloys and other crystals with few anions or none in our tests, it missed measured formation enthalpies by 0.05 eV per atom and volumes by 1.5% on average. Its competing phases and elements may have used one too. Put on one zero, their energies agreed within 0.13 meV per atom in nine of ten, but about one magnetic run in fifty ended in another state."}, "notes": ["A learned potential took the relaxation's first steps, and DFT finished it. No distortion of lower symmetry was looked for, except any that an order of spins or orbitals brings, so the crystal may be unstable against one.", "The hull is built from a list of measured and predicted phases of these elements, in the same method. Most of those were relaxed by a learned potential and then loosely by DFT, which in a few left the potential's cell as it was.", "The states at the Fermi level are averaged over about 0.1 eV.", "The formation energy is relative to hcp Mg and diamond Ge."], "structure": {"cell": {"a": 3.919, "c": 14.026}, "sites": [["Mg", "3a", 0, 0, 0], ["Ge", "6c", 0, 0, 0.208]], "relaxed_in": "r²SCAN", "before_relaxation": {"source": "a guess, made by putting other elements into another crystal's structure, and relaxing or resizing it with learned potentials", "space_group": "R-3m", "cell": {"a": 3.891, "c": 14.024}, "sites": [["Mg", "3a", 0, 0, 0], ["Ge", "6c", 0, 0, 0.2086]]}}, "values": {"formation_energy_eV_per_atom": -0.048, "energy_above_hull_meV_per_atom": 127, "cohesive_energy_eV_per_atom": 3.2, "band_gap_eV": 0.0, "states_at_fermi_level_per_eV_per_atom": 0.25, "unenhanced_sommerfeld_coefficient_mJ_per_K2_per_mol_of_atoms": 0.59, "density_g_per_cm3": 4.53, "volume_Å3_per_atom": 20.73, "magnetic_order": "none", "dimensions_of_bonding": 3, "is_polar": false, "nearest_neighbours_Å": {"Ge–Ge": 2.54, "Mg–Ge": 2.87}, "neighbours": {"Mg": "8 Ge (6 at 2.87 and 2 at 2.92 Å)", "Ge": "3 Ge at 2.54 Å and 4 Mg (3 at 2.87 and 1 at 2.92 Å)"}, "shortest_distances_of_other_pairs_Å": {"Mg–Mg": 3.92}, "lowest_mixture_of_other_formulas": [{"formula": "Mg2Ge", "space_group": "Fm-3m", "share_of_atoms": 0.5, "formation_energy_eV_per_atom": -0.351, "structure_is_from": "the Materials Project"}, {"formula": "Ge", "share_of_atoms": 0.5}], "energy_above_that_mixture_meV_per_atom": 127}, "notes_on_the_results": {"notes": ["Learned potentials relaxed some other structures of this formula and put them higher, and DFT didn't calculate them, so one may still be lower. Of those with another symmetry than this one, the nearest is in space group P6_3mc, and is estimated to lie about 40 meV per atom higher.", "The relaxed crystal is itself among the listed phases, one built by analogy with a form of CaGe₂.", "No moments survive from a start with parallel spins.", "Its electrons could fill whole bands, but these overlap the next by at least 1.85 eV."]}, "run_times": {"relaxation_and_ground_state": ["The learned potential PET-MAD, first guess at the structure, which DFT may not use (3 atoms): 14 s on 4 vCPUs (AMD EPYC).", "r²SCAN single point, 3 runs (3 atoms): from 5 s (675 k-points, light settings) to 6 s (675 k-points, spin-polarised, light settings) on 4 vCPUs (AMD EPYC), summing to 17 s.", "r²SCAN relaxation (3 atoms, 675 k-points, 6 steps): 8 s on 4 vCPUs (AMD EPYC).", "r²SCAN relaxation (3 atoms, 4,000 k-points, 5 steps): 12 s on 16 vCPUs (AMD EPYC).", "r²SCAN single point with band energies (3 atoms, 700 k-points, bands at 396 k-points): 7 s on 4 vCPUs (AMD EPYC).", "Together these used 6.3 vCPU-minutes."]}}